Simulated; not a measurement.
{"material": "Ga0.75Sc0.25N with Y on 8.33% of the cation sites, stress-free", "wanted": "its permittivity, stiffness and piezoelectric constants", "series": ["Wurtzites with 4 Y on cation sites, in a cell of 48 formula units, stress-free: the host changes", "Ga0.75Sc0.25N with 4 X on cation sites, in a cell of 48 formula units, stress-free: the element X changes", "Ga0.75Sc0.25N with n Y on cation sites, in a cell of 48 formula units, stress-free: the number n changes"], "method": "Plane-wave PAW DFT in our DFT code, at 0 K, in a neutral periodic cell of 48 formula units, Ga32Sc12Y4N48, with a smooth cutoff centred at 570 eV (510 in HSE06). Structures were searched with the learned potential PET-MAD, and relaxed on the forces of r²SCAN+rVV10. The cations are in one fixed quasi-random arrangement. The cell's a and c are relaxed, and it keeps its hexagonal shape. Values in r²SCAN, PBEsol, LDA and HSE06 are each relaxed again in that functional, on its own lattice. Gaps are between the last filled and the first empty level on four k-points that include Γ, after a search for lower electronic states. Optical permittivities and Born charges are by perturbation theory, on k-points that our DFT code refines. The ions' harmonic response, the stiffness and the Berry phases are by finite differences on a shifted 2×2×2 k-mesh, and in HSE06 on those four points.", "definitions": "Permittivities are relative and at fixed strain, stiffnesses are at fixed field, and piezoelectric constants are the proper ones. All are those of one domain, with no part from moving walls, hopping defects or a change of phase. Axis 3 is c, from a cation to the anion that it bonds along c, and the tensors are averaged about it. d33f = e33/C33 and e31f = e31 − e33·C13/C33 are a clamped film's, kt² = e33²/(e33² + ε₀·ε33·C33), and the sound speed is the longitudinal one at open circuit. The effective polar frequency is that at which one vibration with all the Born charges' strength would give the ions' part of the permittivity. The shifts are means along axis 3, for a field or a strain along it, and linearity is tested only there. Coordinations are Hoppe's effective ones.", "known_errors": ["Mean errors of r²SCAN+rVV10 against measurements at room temperature, with marks that were set beforehand: undoped wurtzites' stiffness, 5% on 15 values (mark 10%); undoped wurtzites' piezoelectric constants, 17% on 6 values (mark 20%); undoped wurtzites' static permittivity, 8% on 5 values (mark 15%); d33 in wurtzite alloys other than AlScN, 57% on 4 values (mark 30%), which misses; their gain in d33, 37% on 6 changes with doping (mark 50%); wurtzites' optical permittivity, 12% on 11 values (mark 10%) and 37% on 5 changes with doping (mark 50%), which misses.", "For GaN alone, the sizes were off by these amounts: static permittivity +0 to +1% (2 values); stiffness −2 to +5% (5 values); optical permittivity +1% (1 value).", "Most alloys' measured values are films' or resonators', and laboratories differ by up to about half, so that error may not all be the method's. Strained films, GaN's piezoelectric constants and hosts other than AlN, GaN and ZnO weren't checked against measurements.", "Against denser k-meshes, in three alloys, the semilocal permittivities, stiffnesses and e33 moved by 0.2% at most, and the shears' e by under 2%.", "In 8 polar cells VASP, along our DFT code's patterns of shifts, differed on average by 12.6% in the ions' part of ε33, 1.2% in e33 and 0.3% in C33.", "In 12 nitride alloys, the standard deviation between two or three quasi-random arrangements was 0 to 8% in e33, 1 to 12% in d33f and 0 to 5% in ε33."], "phases": {"wurtzite": {"static_permittivity_33": {"r²SCAN+rVV10": 13.98, "r²SCAN": 14.02, "PBEsol": 14.82, "LDA": 14.46, "HSE06": 13.51}, "static_permittivity_11": {"r²SCAN+rVV10": 10.93, "r²SCAN": 11.0, "PBEsol": 11.54, "LDA": 11.23, "HSE06": 10.53}, "optical_permittivity_33": {"r²SCAN+rVV10": 5.96, "r²SCAN": 5.94, "PBEsol": 6.51, "LDA": 6.41, "HSE06": 5.54}, "optical_permittivity_11": {"r²SCAN+rVV10": 5.84, "r²SCAN": 5.82, "PBEsol": 6.34, "LDA": 6.26, "HSE06": 5.43}, "e33_C_per_m2": {"r²SCAN+rVV10": 1.94, "r²SCAN": 1.84, "PBEsol": 1.95, "LDA": 2.07, "HSE06": 1.87}, "e31_C_per_m2": {"r²SCAN+rVV10": -0.57, "r²SCAN": -0.54, "PBEsol": -0.56, "LDA": -0.6, "HSE06": -0.54}, "e15_C_per_m2": {"r²SCAN+rVV10": -0.3, "r²SCAN": -0.27, "PBEsol": -0.29, "LDA": -0.31, "HSE06": -0.27}, "d33_pm_per_V": {"r²SCAN+rVV10": 14.7, "r²SCAN": 13.6, "PBEsol": 16.0, "LDA": 16.4, "HSE06": 13.7}, "d31_pm_per_V": {"r²SCAN+rVV10": -5.7, "r²SCAN": -5.2, "PBEsol": -6.1, "LDA": -6.3, "HSE06": -5.2}, "d15_pm_per_V": {"r²SCAN+rVV10": -4.0, "r²SCAN": -3.6, "PBEsol": -4.1, "LDA": -4.3, "HSE06": -3.4}, "d33f_pm_per_V": {"r²SCAN+rVV10": 8.62, "r²SCAN": 8.19, "PBEsol": 9.25, "LDA": 9.32, "HSE06": 8.23}, "e31f_C_per_m2": {"r²SCAN+rVV10": -1.61, "r²SCAN": -1.49, "PBEsol": -1.63, "LDA": -1.76, "HSE06": -1.52}, "thickness_coupling_kt2_percent": {"r²SCAN+rVV10": 11.9, "r²SCAN": 10.8, "PBEsol": 12.1, "LDA": 13.1, "HSE06": 11.4}, "C33_GPa": {"r²SCAN+rVV10": 225, "r²SCAN": 225, "PBEsol": 211, "LDA": 222, "HSE06": 227}, "C11_GPa": {"r²SCAN+rVV10": 270, "r²SCAN": 268, "PBEsol": 258, "LDA": 273, "HSE06": 276}, "C12_GPa": {"r²SCAN+rVV10": 143, "r²SCAN": 138, "PBEsol": 136, "LDA": 148, "HSE06": 139}, "C13_GPa": {"r²SCAN+rVV10": 120, "r²SCAN": 117, "PBEsol": 116, "LDA": 125, "HSE06": 118}, "C44_GPa": {"r²SCAN+rVV10": 74, "r²SCAN": 75, "PBEsol": 70, "LDA": 73, "HSE06": 78}, "sound_speed_along_c_km_per_s": {"r²SCAN+rVV10": 6.96, "r²SCAN": 6.94, "PBEsol": 6.74, "LDA": 6.86, "HSE06": 6.99}, "gap_eV": {"r²SCAN+rVV10": 2.69, "r²SCAN": 2.71, "PBEsol": 2.27, "LDA": 2.44, "HSE06": 3.48}, "lattice_constants_A": {"r²SCAN+rVV10": [3.327, 5.199], "r²SCAN": [3.333, 5.218], "PBEsol": [3.327, 5.199], "LDA": [3.298, 5.147], "HSE06": [3.332, 5.212]}, "what_explains_them_in_r²SCAN+rVV10": {"c_over_a": 1.563, "mean_u": 0.3889, "least_and_most_buckling_of_a_column_A": [0.39, 0.66], "volume_per_cation_site_A3": 24.92, "density_g_per_cm3": 5.272, "by_element": {"Ga": {"coordination": 4.0, "bond_A": 1.962, "bader_charge_e": 1.64, "born_charge_11_33_e": [2.71, 2.79], "shift_against_N_pm_per_MV_per_cm": 0.29, "shift_against_N_pm_per_percent_of_strain": 0.84}, "Y": {"coordination": 4.0, "bond_A": 2.212, "bader_charge_e": 1.98, "born_charge_11_33_e": [3.21, 3.48], "shift_against_N_pm_per_MV_per_cm": 0.55, "shift_against_N_pm_per_percent_of_strain": 2.63}, "Sc": {"coordination": 4.0, "bond_A": 2.086, "bader_charge_e": 1.89, "born_charge_11_33_e": [3.04, 3.34], "shift_against_N_pm_per_MV_per_cm": 0.48, "shift_against_N_pm_per_percent_of_strain": 2.43}, "N": {"coordination": 3.8, "bond_A": 1.998, "bader_charge_e": -1.73, "born_charge_11_33_e": [-2.84, -2.99]}}, "largest_shear_stress_that_the_held_shape_leaves_GPa": 0.4, "effective_polar_frequency_11_33_per_cm": [524, 441], "ions'_part_of_the_permittivity_33": {"linear": 8.02, "between fields of ±1 MV/cm": 8.02}, "with_the_ions_clamped": {"e33_C_per_m2": -0.83, "C33_GPa": 354}, "ions'_part_of_e33_C_per_m2": {"linear": 2.77, "between strains of ±0.5%": 2.77}}}}, "changes": {"from": "GaN with Sc on 25% of the cation sites, stress-free", "the wurtzite phase's static permittivity along c": {"r²SCAN+rVV10": 1.48, "r²SCAN": 1.45, "PBEsol": 1.61, "LDA": 1.64, "HSE06": 1.38, "methods_agree_on_the_sign": "yes"}, "the wurtzite phase's e33, in C/m²": {"r²SCAN+rVV10": 0.42, "r²SCAN": 0.41, "PBEsol": 0.47, "LDA": 0.49, "HSE06": 0.42, "methods_agree_on_the_sign": "yes"}, "the wurtzite phase's d33 with its plane clamped, in pm/V": {"r²SCAN+rVV10": 2.98, "r²SCAN": 2.89, "PBEsol": 3.47, "LDA": 3.45, "HSE06": 2.9, "methods_agree_on_the_sign": "yes"}, "the wurtzite phase's thickness coupling kt², in %": {"r²SCAN+rVV10": 4.7, "r²SCAN": 4.4, "PBEsol": 5.3, "LDA": 5.6, "HSE06": 4.7, "methods_agree_on_the_sign": "yes"}, "the wurtzite phase's C33, in GPa": {"r²SCAN+rVV10": -44, "r²SCAN": -45, "PBEsol": -45, "LDA": -47, "HSE06": -46, "methods_agree_on_the_sign": "yes"}}, "r²SCAN+rVV10_structure_of_the_wurtzite_phase": {"cell_A": [[9.982, 0.0, 0.0], [0.0, 11.526, 0.0], [0.0, 0.0, 10.398]], "fractional_positions": {"Ga": "0.0014 0.0025 0.0012; 0.1635 0.2478 0.0078; 0.9999 0.1609 0.2511; 0.1634 0.4053 0.2540; 0.9953 0.9978 0.5014; 0.1571 0.2460 0.5000; 0.9981 0.1531 0.7525; 0.9998 0.4906 0.0095; 0.1612 0.9215 0.2546; 0.9997 0.5045 0.5033; 0.1605 0.7535 0.5120; 0.9919 0.6722 0.7550; 0.1631 0.9194 0.7478; 0.3344 0.1728 0.2611; 0.5047 0.4106 0.2607; 0.5087 0.2464 0.5028; 0.3316 0.4967 0.0165; 0.4991 0.7588 0.9984; 0.5068 0.9234 0.2542; 0.5064 0.7555 0.5030; 0.4993 0.9172 0.7477; 0.8396 0.2429 0.0038; 0.6661 0.1630 0.2536; 0.6714 0.9975 0.5046; 0.8344 0.2357 0.5011; 0.6722 0.1567 0.7500; 0.8326 0.7606 0.9992; 0.8310 0.9254 0.2528; 0.6685 0.5062 0.5086; 0.8350 0.7533 0.5068; 0.6702 0.6839 0.7503; 0.8379 0.9175 0.7501", "Y": "0.1701 0.4147 0.7539; 0.0010 0.6720 0.2421; 0.8361 0.4069 0.7306; 0.6665 0.5072 0.9878", "Sc": "0.1643 0.7523 0.9802; 0.3253 0.0014 0.0112; 0.4967 0.2496 0.9978; 0.3327 0.9958 0.4804; 0.3311 0.1565 0.7387; 0.4983 0.4164 0.7348; 0.3356 0.6779 0.2419; 0.3323 0.5018 0.4773; 0.3421 0.6702 0.7426; 0.6700 0.9974 0.9927; 0.8300 0.4058 0.2604; 0.6630 0.6750 0.2521", "N": "0.9996 0.0007 0.1910; 0.1662 0.2426 0.1974; 0.9985 0.1601 0.4379; 0.1517 0.4094 0.4446; 0.9996 0.9946 0.6885; 0.1522 0.2334 0.6848; 0.0026 0.1648 0.9431; 0.1683 0.4160 0.9684; 0.0030 0.4841 0.1970; 0.1765 0.7705 0.1770; 0.9992 0.6692 0.4556; 0.1498 0.9110 0.4417; 0.0043 0.5196 0.6881; 0.1576 0.7546 0.7059; 0.9844 0.6574 0.9506; 0.1582 0.9259 0.9345; 0.3334 0.0058 0.2203; 0.5013 0.2486 0.2022; 0.3336 0.1789 0.4506; 0.5153 0.4114 0.4519; 0.3320 0.9847 0.6829; 0.5130 0.2390 0.6908; 0.3219 0.1684 0.9411; 0.4788 0.4165 0.9350; 0.3339 0.4909 0.2136; 0.5010 0.7676 0.1858; 0.3322 0.6848 0.4473; 0.5164 0.9141 0.4406; 0.3389 0.5065 0.6723; 0.5118 0.7601 0.6882; 0.3437 0.6590 0.9505; 0.4906 0.9173 0.9357; 0.6662 0.0043 0.1941; 0.8333 0.2349 0.1932; 0.6682 0.1609 0.4421; 0.8322 0.4123 0.4689; 0.6679 0.9942 0.6957; 0.8360 0.2184 0.6842; 0.6760 0.1701 0.9377; 0.8493 0.4026 0.9480; 0.6603 0.4988 0.2030; 0.8222 0.7695 0.1855; 0.6706 0.6683 0.4524; 0.8330 0.9167 0.4426; 0.6609 0.5208 0.7030; 0.8353 0.7571 0.6939; 0.6668 0.6949 0.9381; 0.8479 0.9181 0.9368"}}, "run_times": ["one phase's search with PET-MAD, and its r²SCAN+rVV10 relaxations in our DFT code, 2 runs (96 atoms): 124 to 184 s each on 8 vCPUs (AMD EPYC).", "r²SCAN+rVV10 relaxations and responses to fields and strains, for 1 phase, in our DFT code (96 atoms): 136 s on one H200.", "the phases relaxed again in r²SCAN, in our DFT code, with steps from PET-MAD (96 atoms): 60 s on 8 vCPUs (AMD EPYC).", "r²SCAN relaxations and responses to fields and strains, for 1 phase, in our DFT code (96 atoms): 95 s on one H200.", "the phases relaxed again in PBEsol, in our DFT code, with steps from PET-MAD (96 atoms): 52 s on 8 vCPUs (AMD EPYC).", "PBEsol relaxations and responses to fields and strains, for 1 phase, in our DFT code (96 atoms): 68 s on one H200.", "the phases relaxed again in LDA, in our DFT code, with steps from PET-MAD (96 atoms): 65 s on 8 vCPUs (AMD EPYC).", "LDA relaxations and responses to fields and strains, for 1 phase, in our DFT code (96 atoms): 72 s on one H200.", "HSE06 relaxations and responses to fields and strains, for 1 phase, in our DFT code (96 atoms): 208 s on one H200."]}